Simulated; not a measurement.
{"formula": "ScIrGa3", "space_group": "Pm-3m", "property": "electric field gradients and quadrupole couplings", "method": {"name": "r²SCAN", "program": "dft", "known_error": "These runs use's own PAW data, which differ from the ground state's."}, "notes": ["The gradients are for atoms at rest. Vzz is the tensor's principal value of largest size. A coupling is the size of eQVzz/h, for the isotope's tabulated quadrupole moment Q (Stone, IAEA, INDC(NDS)-0833, 2021). A site's number counts its element's sites in the structure's order.", "Spin–orbit coupling is left out, which can move the gradients at and beside Ir. In our tests it moved some heavy elements' by next to nothing, and Bi's in Bi₂Se₃ by over half."], "structure": {"cell": {"a": 6.228}, "sites": [["Sc", "3c", 0, 0.5, 0.5], ["Ir", "3d", 0.5, 0, 0], ["Ga", "1b", 0.5, 0.5, 0.5], ["Ga", "8g", 0.2181, 0.2181, 0.2181]], "relaxed_in": "r²SCAN", "starting_structure": "a calculated one from the Alexandria database"}, "values": {"sites": {"Sc": {"Vzz_1e21_V_per_m2": 3.45, "asymmetry": 0.0, "isotope": "45Sc", "quadrupole_coupling_size_MHz": 18.3, "highest_NQR_line_MHz": 3.93}, "Ir": {"Vzz_1e21_V_per_m2": 6.05, "asymmetry": 0.0, "Vzz_axis": "along ⟨100⟩", "isotope": "191Ir", "quadrupole_coupling_size_MHz": 119, "highest_NQR_line_MHz": 59.6}, "Ga1": {"Vzz_1e21_V_per_m2": 0.0}, "Ga2": {"Vzz_1e21_V_per_m2": 9.43, "asymmetry": 0.0, "isotope": "69Ga", "quadrupole_coupling_size_MHz": 39.0, "highest_NQR_line_MHz": 19.5}}}, "ground_state": {"method": "r²SCAN", "program": "dft", "energy_above_hull_meV_per_atom": 20, "magnetic_order": "none"}, "notes_on_the_results": {"notes": ["Among the atoms of Ir, Vzz lies along 3 different directions.", "By Löwdin's projections in the DFT code, Ir's d orbitals hold 8.10 electrons, and dxy + dx²−y² − (dxz + dyz)/2 − dz² is +0.13, with z along the axis of Vzz. These counts move charge from anions to cations, so they compare only between sites with like neighbours, and to about 0.03 electron. A positive imbalance makes Vzz more positive, but uneven p orbitals, which aren't counted, often outweigh it.", "The gradient at Ir is less sure than the known error says.", "At Sc and Ga2, a coarser mesh of k-points may change the gradient by up to a quarter, or by 0.04 × 10²¹ V/m² where it is small."]}, "run_times": {"this_property": ["r²SCAN single point with electric field gradients (15 atoms, 864 k-points): 18 s on 4 vCPUs (Intel Xeon).", "r²SCAN single point with electric field gradients on a coarser k-mesh as a check (15 atoms, 500 k-points): 11 s on 4 vCPUs (Intel Xeon).", "r²SCAN single point (15 atoms, 500 k-points): 30 s on 4 vCPUs (AMD EPYC).", "Together these used 3.9 vCPU-minutes."]}}